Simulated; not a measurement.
{"formula": "Mg3MnSe4", "space_group": "Pmn2_1", "property": "electronic permittivity and Born charges", "method": {"name": "HSE06 perturbation theory, with the ions held, on the structure from r²SCAN+rVV10, in its magnetic order and averaged over that order's domains", "program": "dft", "known_error": "In our tests of HSE06 on 15 magnetic insulators, beside four in which it gave no value or didn't finish, the electronic permittivity was typically 6% from the measured one, and no crystal's mean error was much over 10%, except in two compounds of Eu, whose values were 20 and 51% too high."}, "notes": ["The indices and the reflectance, at normal incidence, hold well below the gap and above the vibrations, and the polarisability is by Clausius and Mossotti's relation. A single permittivity is a mean over directions, and the single index and the reflectance follow from the mean electronic permittivity. The principal indices are listed lowest first, and the birefringence is their spread.", "Tensors have x along a and y in the plane of a and b, and a Born tensor is that of the atom at its site's listed position, with a row for each direction of the field. An element's sites are numbered in the structure's order.", "The structure's stability wasn't tested in HSE06.", "The remaining notes are on the crystal's structure and ground state.", "Without a U, the gap in r²SCAN+rVV10 of a compound with moments on an open d shell can be several times too narrow.", "r²SCAN+rVV10 can choose the wrong magnetic order, or give one to a crystal that really has none."], "caution": "Some of these results are doubtful; see the notes after them.", "values": {"electronic_permittivity": 4.49, "refractive_index": 2.12, "principal_refractive_indices": [2.109, 2.109, 2.137], "birefringence": 0.028, "reflectance_below_the_gap": 0.129, "electronic_polarisability_Å3_per_formula_unit": 26.5, "electronic_permittivity_tensor": [[4.45, 0, 0], [0, 4.45, 0], [0, 0, 4.56]], "born_charges_e": [{"site": "Mg1", "mean": 1.92, "tensor": [[1.97, 0, 0], [0, 1.82, 0.03], [0, -0.08, 1.98]]}, {"site": "Mg2", "mean": 1.93, "tensor": [[1.86, -0.03, 0.05], [0.07, 1.96, -0.01], [-0.06, 0.05, 1.98]]}, {"site": "Mn", "mean": 1.86, "tensor": [[1.84, 0, 0], [0, 1.8, 0], [0, 0.01, 1.93]]}, {"site": "Se1", "mean": -1.91, "tensor": [[-1.8, 0, 0], [0, -1.99, -0.07], [0, -0.03, -1.93]]}, {"site": "Se2", "mean": -1.9, "tensor": [[-1.81, 0, 0], [0, -1.79, 0], [0, -0.01, -2.1]]}, {"site": "Se3", "mean": -1.92, "tensor": [[-1.96, 0.09, -0.06], [0.04, -1.88, 0.04], [-0.05, 0.01, -1.92]]}]}, "structure": {"cell": {"a": 8.386, "b": 7.261, "c": 6.782}, "sites": [["Mg", "2a", 0, 0.1652, 0], ["Mg", "4b", 0.2504, 0.6671, -0.0004], ["Mn", "2a", 0, 0.8327, 0.4993], ["Se", "2a", 0, 0.1633, 0.6207], ["Se", "2a", 0, 0.8322, 0.1249], ["Se", "4b", 0.2483, 0.6678, 0.6204]], "relaxed_in": "r²SCAN+rVV10", "starting_structure": "a guess, made by putting other elements into another crystal's structure, and relaxing or resizing it with learned potentials"}, "ground_state": {"method": "r²SCAN+rVV10", "program": "dft", "energy_above_hull_meV_per_atom": 29, "magnetic_order": "antiferromagnetic"}, "notes_on_the_results": {"notes": ["Those differ slightly, which adds to the error of any difference between the runs, and can by itself fail a check.", "The field's k-mesh was a little too coarse. So HSE06's response is corrected by half of the change that PBEsol+U shows from that mesh to a converged one, since HSE06's electronic permittivity changed by about that share in our tests. Uncorrected, the mean electronic permittivity is 4.44."]}, "run_times": {"this_property": ["HSE06 single point (32 atoms, 8 k-points, spin-polarised): 2.4 min on 16 vCPUs (AMD EPYC).", "HSE06 DFPT permittivity and Born charges with their ground state (32 atoms, 8 k-points, spin-polarised): 99 min on 32 vCPUs (AMD EPYC).", "PBEsol+U single point, 2 runs (32 atoms, spin-polarised): 17 s (16 k-points) and 36 s (54 k-points) on 16 vCPUs (AMD EPYC).", "PBEsol+U single point with band energies, 2 runs (32 atoms, 54 k-points, spin-polarised): 46 s (bands at 5 k-points) and 2.5 min (bands at 58 k-points) on 16 vCPUs (AMD EPYC).", "PBEsol+U DFPT permittivity and Born charges with their ground state (32 atoms, 8 k-points, spin-polarised): 8.0 min on 16 vCPUs (AMD EPYC).", "PBEsol+U DFPT permittivity and Born charges with their ground state (32 atoms, 16 k-points, further k-points of its own for the field's response, spin-polarised): 3.0 min on 16 vCPUs (AMD EPYC).", "Together these used 58 vCPU-hours."]}}